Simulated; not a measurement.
{"formula": "Sc2HfPt9", "space_group": "P4/mmm", "property": "optical response and colour of a metal", "method": {"name": "r²SCAN", "program": "dft", "known_error": "In our tests on 21 metals, its reflectance near 633 nm missed the measured one by 4 percentage points in the median, but by 19 to 28 in copper, TiN and AuAl₂, and in an earlier test by 38 in VN."}, "notes": ["The spectrum is that of independent particles, without local fields or spin–orbit coupling. The free electrons' damping isn't calculated, but taken as 0.1 eV. The transitions between bands are smeared by 0.1 eV, and their lifetimes, which would smooth peaks and dips, are left out.", "A reflectance is a flat surface's at normal incidence, and the colour is that of its mirror reflection in daylight. They and ε are means over polarisations. The film is free-standing and has that mean ε, and the sunlight is AM1.5G. The sphere is far smaller than the wavelength, and a value for a range is a mean over photon energy.", "The lowest plasmon is taken as the first energy at which ε₁ rises through zero with an ε₂ under 2, or under 5 if that zero is sharp. The strongest peak of energy loss can lie far higher. Over 8 eV ε₁ often grazes zero, so the plasmon can be many eV wide, and another zero could have counted. Its energy hasn't been tested against measurement."], "values": {"unscreened_plasma_energy_of_free_electrons_eV": 4.11, "polarisation_of_plasmon_and_onset": "none, as they are those of the mean ε", "lowest_plasmon_eV": 12.45, "interband_onset_eV": null, "reflectance_percent": {"450 nm": 60, "550 nm": 59, "633 nm": 57, "650 nm": 55}, "permittivity_at_633_nm": {"ε1": 24, "ε2": 32}, "interband_ε2": {"0.5 eV": 15, "0.75 eV": 23, "1 eV": 17, "1.25 eV": 19, "1.5 eV": 19, "2 eV": 34, "3 eV": 33, "5 eV": 9.2}, "colour_CIELAB": {"L*": 81, "a*": 0, "b*": -2, "C*": 2}, "sunlight_absorbed_by_an_opaque_piece_percent": 45, "daylight_through_a_10_nm_film_percent": 11, "width_of_hyperbolic_range_eV": 0.0, "absorption_of_a_small_sphere_in_water_um2_per_um3": {"400 to 700 nm": 6.8, "700 to 1350 nm": 3.3}, "mean_interband_ε2_from_800_to_2500_nm": 19}, "structure": {"cell": {"a": 3.988, "c": 11.955}, "sites": [["Sc", "2g", 0, 0, 0.3359], ["Hf", "1a", 0, 0, 0], ["Pt", "1c", 0.5, 0.5, 0], ["Pt", "2e", 0, 0.5, 0.5], ["Pt", "2h", 0.5, 0.5, 0.3331], ["Pt", "4i", 0, 0.5, 0.1664]], "relaxed_in": "r²SCAN", "starting_structure": "a calculated one from the Alexandria database"}, "ground_state": {"method": "r²SCAN", "program": "dft", "energy_above_hull_meV_per_atom": 0, "magnetic_order": "none"}, "notes_on_the_results": {"notes": ["The mean ε₁ first rises through zero at 0.74 eV, but with an ε₂ of 27 that is too damped to count as a plasmon. The lowest zero that is sharp, or has little loss, is the plasmon at 12.45 eV.", "Up to 8 eV, the mean ε₂ of the transitions between bands has local peaks of 23 at 0.7 eV, 36 at 2.2 eV and 20 at 4.4 eV. It is already over 1 at 0.3 eV, the lowest energy that is looked at, so no onset is given. A clear window, in which it stays under 1 just above the plasmon, is looked for only where the plasmon lies under 5 eV.", "Between 0.5 and 5 eV, a small sphere of it in water absorbs with its most prominent peak at 3.76 eV, where its cross-section for each volume is 35 μm² per μm³ and ε is −3.2 + 11i for the polarisation that absorbs most. By 5 eV that cross-section has risen further, to 49. The sphere's plasmon needs ε₁ near −3.5 and a small ε₂.", "From 2.83 eV to 2.91 eV, ε₁ is negative for one polarisation and positive for another. But to count as hyperbolic it has to be larger in size than ε₂ in both, and no such range is 0.05 eV wide. Within that stretch it comes nearest at 2.88 eV, where ε is −1.4 + 33i across c and 1.8 + 35i along c."]}, "run_times": {"this_property": ["r²SCAN single point with independent-particle optics (12 atoms, 324 k-points, 162-point k-mesh for the optics, 224 bands, k·p interpolation between the k-points): 3.6 min on 4 vCPUs (AMD EPYC)."]}}